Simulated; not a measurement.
{"property": "adsorption energy", "adsorbate": "GaCl3", "adsorbate_name": "gallium trichloride", "adsorbate_formula": "Cl3Ga", "surface": "bare α-Al₂O₃(0001)", "series": ["Adsorption of compounds of Ga on bare α-Al₂O₃(0001), changing the ligands", "Adsorption of the compounds MCl3 on bare α-Al₂O₃(0001), changing the central atom M", "Adsorption of GaCl3 on bare oxides, changing the oxide", "Adsorption of GaCl3 on α-Al₂O₃(0001), changing how the surface is ended"], "definition": "The energy of the slab with one adsorbate, less those of the relaxed clean slab and the free adsorbate, so that a negative one means binding. It has no zero-point, thermal or spin–orbit term.", "method": "Plane-wave PAW DFT, with a dipole correction and Gaussian smearing of 0.01 eV, extrapolated to none. r²SCAN+rVV10 relaxed the slabs at a cutoff of 570 eV with the Γ point. rev-vdW-DF2, RPBE-D3, HSE06-D3 and ωB97M-V are self-consistent single points on those structures, at 510 eV (570 for ωB97M-V). D3 is the dftd3 library's, with zero damping for RPBE and Becke–Johnson damping for HSE06. The free adsorbate is in a box, at Γ. The DFT code's cutoffs are the middle of a smooth edge, and its single points have its search for lower electronic states. The slab's runs have no spin, and that with the adsorbate was tested for a magnetic state.", "slab": "The slab was cut from the bulk crystal, with 4 Al–O₃–Al layers, of which the lowest is held. Its back is bare and relaxed. Its cell has 56 Al and 84 O, and one adsorbate on one side, which is 0.73 per nm².", "search": "The learned potential PET-MAD with D3 and another learned potential proposed poses from 208 starts and 48 further moves. DFT took a few steps in 4 trials, and went on to relax 2. The search was for the whole molecule, and didn't look for its reactions, whose products may lie much lower. Starts were put in contact, so a barrier may lie between the gas and a structure here.", "known_errors": "Against 25 measured energies of small molecules on bare MgO, TiO₂ and ZnO, r²SCAN+rVV10 passed our check. It missed them by 0.12 eV on average (20% of their mean), always binding too strongly, and changes between like cases by 0.08 eV (23%). The other methods' errors in the energies were 9% in rev-vdW-DF2, 17% in RPBE-D3, 24% in HSE06-D3 and 19% in ωB97M-V. None of those adsorbates had Cl or Ga, so this case counts as unchecked. In 76 adsorptions of molecules on silicon and, less often, its oxide and nitride, mostly weak ones, the mean differences from our values corrected to CCSD(T) were 8% (0.05 eV) for r²SCAN+rVV10, 10% for rev-vdW-DF2, 12% for ωB97M-V, 15% for RPBE-D3 and 17% for HSE06-D3. In 70 random cases, two searches that were at least as thorough as this one differed by over 0.05 eV in five (by up to 1.2 eV, or about 50%), and in a sixth only one of them found a minimum with the molecule whole. So a lower structure is missed in a few per cent or more. In 25 cases, 1.3 to 2 times the area moved the energy by 0.02 eV on average (1%), and 0.19 at most. In 27 cases on nine crystalline faces, a slab half as thick again moved it by 0.01 eV on average (1%) and 0.08 at most, but on rutile TiO₂(110) the thickness moved it by up to 0.3 eV (12%).", "notes": ["The energies count from a single molecule, but its vapour can be largely dimers or larger clusters, from which it would bind less strongly."], "adsorption_energy_eV": {"r²SCAN+rVV10": -4.69, "rev-vdW-DF2": -4.22, "RPBE-D3": -3.97, "HSE06-D3": -4.74, "ωB97M-V": -4.57}, "agreement": "The 5 functionals agree on the sign. They span 0.77 eV, or 16% of r²SCAN+rVV10's value.", "log10_of_the_desorption_rate_per_s": {"about": "Only an estimate, which takes the binding energy for the barrier. Its prefactor of 1e16 per second is assumed, and could be off by two or three powers of ten. Each 0.1 eV of error in the energy is about another, and r²SCAN+rVV10 mostly binds too strongly, so the true rate is probably higher, and may lie outside the range. A reaction may come first.", "150 °C": {"r²SCAN+rVV10": -40, "range_over_the_functionals": [-40, -31]}, "300 °C": {"r²SCAN+rVV10": -25, "range_over_the_functionals": [-26, -19]}}, "in_r²SCAN+rVV10": {"geometry": {"about": "A bond here is a distance within 0.4 Å of the sum of two covalent radii, or 0.3 Å with H.", "binding": "3 of its Cl are each bonded to 1 Al of the surface; its Ga is bonded to 3 O of the surface.", "bonds_to_the_surface": {"adsorbate Cl (which had bonds to 1 Ga) to surface Al (which had bonds to 3 O)": {"ang": [2.27, 2.27, 2.27], "bond_index_ICOBI": [0.57, 0.57, 0.57]}, "adsorbate Ga (which had bonds to 3 Cl) to surface O (which had bonds to 3 Al)": {"ang": [1.98, 1.98, 1.98], "bond_index_ICOBI": [0.41, 0.41, 0.41]}}, "height_of_its_lowest_Ga_over_the_outermost_Al_and_O_ang": 1.29, "its_most_changed_bonds_free_and_adsorbed_ang": {"Ga–Cl": [[2.1, 2.391], [2.1, 2.391], [2.1, 2.391]]}, "angles_free_and_adsorbed_deg": {"at its bonded Ga": [[120.0, 120.0, 120.0], [94.7, 94.7, 94.7]]}, "largest_move_in_the_slab_but_for_H_ang": {"Al": 0.37}, "shortest_distance_to_its_periodic_images_ang": 9.19}, "parts_of_the_energy_eV": {"straining_the_slab": 2.21, "straining_the_adsorbate": 3.02, "joining_the_two_in_those_shapes": -9.92}, "rVV10's_term_within_the_whole_eV": -0.47, "bader_charges_e": {"net_on_the_adsorbate's_atoms": -0.29, "at_its_closest_bonds_before_and_after": {"adsorbate Cl (which had bonds to 1 Ga)": [-0.54, -0.72], "surface Al (which had bonds to 3 O)": [2.55, 2.56], "adsorbate Ga (which had bonds to 3 Cl)": [1.61, 1.86], "surface O (which had bonds to 3 Al)": [-1.71, -1.63]}}, "dipole_of_the_free_adsorbate_debye": 0.0, "shift_of_the_vacuum_level_on_adsorption_eV": 0.29, "vibrations": {"about": "Harmonic and unscaled. The slab is fixed but for atoms bonded to the adsorbate (unless 6.5 or more times as heavy as their partner), so some modes are partly the slab's. The zero-point change is with all of it fixed. The adsorbed list has only modes with over 12% of their kinetic energy on the adsorbate, so it may lack the Al–Cl and Ga–O stretching against the surface, in which mostly the slab's lighter atom moves. Modes against the surface are rough, and those under 100 cm⁻¹ aren't listed.", "free_per_cm": [464, 464, 378, 138, 125, 125], "adsorbed_per_cm": [394, 366, 366, 229, 219, 218, 211, 197, 197, 182, 144, 144], "change_of_zero_point_energy_on_adsorption_eV": 0.05}, "other_relaxed_structures": [{"binding": "3 of its Cl are each bonded to 1 Al of the surface; its Ga is bonded to 1 Al and 3 O of the surface.", "closest_bonds": ["adsorbate Cl (which had bonds to 1 Ga) to surface Al (which had bonds to 3 O), 2.29 Å", "adsorbate Cl (which had bonds to 1 Ga) to surface Al (which had bonds to 3 O), 2.29 Å"], "energy_from_the_same_zero_eV": -3.92}], "structure": {"about": "In Å, from the slab's nearest atom, with z along the outward normal.", "cell_ang": [[12.576, 0.0, 0.0], [-6.288, 10.891, 0.0], [0.0, 0.0, 28.0]], "adsorbate": ["Ga 0.25 -1.43 1.34", "Cl -1.23 -0.04 2.61", "Cl 2.20 -0.84 2.61", "Cl -0.21 -3.41 2.61"], "nearest_atoms_of_the_slab": ["O 0.00 0.00 0.00", "O -0.86 -2.36 0.00", "O 1.62 -1.92 0.00", "Al 2.99 -0.87 0.48", "Al -0.64 -4.08 0.48", "Al -1.60 0.67 0.48", "Al 0.25 -1.43 -1.42", "O 2.67 0.71 -0.08", "O 0.90 -4.59 -0.08", "O -2.80 -0.41 -0.08", "Al 1.16 1.15 -0.91", "Al -2.44 -1.94 -0.91", "Al 2.04 -3.51 -0.91", "O -1.92 -5.08 -0.01", "O 4.50 -1.49 -0.01", "O -1.82 2.28 -0.01"]}}, "orbital_levels_from_the_vacuum_eV": {"about": "A thin slab's edges differ from a thick crystal's, and may be those of either face. An empty level within 1.2 eV of the vacuum is left out.", "r²SCAN+rVV10": {"clean_slab_over_the_whole_zone": {"highest_filled": -6.63, "lowest_empty": -1.29}, "free_adsorbate": {"highest_filled": -8.37, "lowest_empty": -2.71}, "with_the_adsorbate_on_the_mesh": {"highest_filled": -6.93, "lowest_empty": -2.52, "shares_of_those_on_the_adsorbate": [0.0, 0.81]}}, "HSE06": {"clean_slab_over_the_whole_zone": {"highest_filled": -7.37}, "free_adsorbate": {"highest_filled": -9.06, "lowest_empty": -2.45}, "with_the_adsorbate_on_the_mesh": {"highest_filled": -7.68, "lowest_empty": -2.19, "shares_of_those_on_the_adsorbate": [0.0, 0.8]}}}, "runs_below": "They are those on the slab with its adsorbate, and any that ran out of memory. The references' had like inputs, and are left out with their warnings. The first steps were stopped after six on purpose, which the DFT code can call a failure.", "run_times": ["relaxations with a learned potential, and not DFT (144 atoms): 26 s on one shared H100.", "search for poses with the learned potential PET-MAD-S 1.6.0 and D3 (144 atoms): 988 s on 16 vCPUs (Intel Xeon).", "r²SCAN+rVV10 first steps from several poses in the DFT code (144 atoms): 207 s on 8 vCPUs (AMD EPYC).", "r²SCAN+rVV10 forces at displaced structures, for vibrations, in the DFT code (144 atoms): 1,589 s on 8 vCPUs (AMD EPYC).", "r²SCAN+rVV10 single point, 2 runs (144 atoms): 81 to 234 s each on 8 vCPUs (AMD EPYC).", "rev-vdW-DF2 and RPBE single points (144 atoms): 31 s on 8 vCPUs (AMD EPYC).", "HSE06 single point (144 atoms): 12 s on one H200.", "ωB97M-V single point (144 atoms): 24 s on one H200."]}